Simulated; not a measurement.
{"material": "amorphous Ti₀.₆Al₀.₄O₁.₁N₀.₄₇ on Si", "family": "amorphous insulators on silicon, germanium and other cubic channels", "design": {"channel": "Si", "host": "Ti", "guest": "Al", "share": 0.4, "nitrogen": 0.3}, "what": "one periodic stack of amorphous Ti₀.₆Al₀.₄O₁.₁N₀.₄₇ and Si(001), with two interfaces", "formula": "Al20Ti30N28O64Si88", "method": "A stack is periodic, with two abrupt interfaces on Si(001), and has no native oxide, interlayer, hydrogen or fixed charge. The insulator has just enough extra anions to take the electrons of the faces' cut bonds. The insulator was melted and quenched between the faces by the learned potential PET-MAD, with every mass set to 25 u, under restraints that keep the channel whole, its back bonds free of anions, the anions apart and the film unpolarised. Then r²SCAN relaxed it for up to about eight steps at one k-point, with the channel's inner planes held, and lined up the two sides by the potentials at their atoms. The insulator's edges are medians over 6 cells of the glass alone, which PET-MAD quenched and r²SCAN relaxed. They are from PBE0 with 1/ε∞ of exact exchange, in one snapshot of PET-MAD's zero-point and 300 K vibrations. The channel's edges are HSE06's at r²SCAN's lattice, with the valence edge raised as spin–orbit coupling raises r²SCAN's. The code is our DFT code, but for the channel's lattice and spin–orbit shift and the glass's ε∞, which are VASP's.", "check_against_measurements": {"summary": "This method failed its check, against internal photoemission from one group on 12 channels and photoemission from seven groups on silicon. Between channels, a change in the insulator's conduction edge over the channel's valence edge was 0.68 eV off (root mean square), where 0.5 was allowed and predicting no change gives 0.70. A change of insulator was 0.69 eV off for electrons, against 0.64, and 0.87 for holes, against 0.92. Without silica, both were about twice as far off as predicting no change. Against internal photoemission, the conduction edges of insulators other than silica lay 0.5 eV too low on silicon, on average, and 0.5 eV too high on germanium. Barriers for holes were 0.7 eV too high on average, and Al₂O₃'s and HfO₂'s on silicon 0.9 to 2.3 eV too high. Nine of the alloy channels weren't compared, SiGe among them. The channel's gap, which the barrier for electrons subtracts, is unchecked, as are the density, the permittivity and the bonds.", "properties": {}}, "caveats": ["The potential feels no long-range field, and it sets where the ions near the interface end up, and so the interface's dipole. Melting eight pairs again in r²SCAN moved their mean barriers by up to 0.7 eV, and the standard errors leave that out.", "A stack has a gap if r²SCAN gives it over 0.3 eV at its one k-point. The others are averaged in, and the mean is unsound if they are the majority.", "By our own rule, a cell is partly crystallised if its cations' strongest Bragg peak is over half a perfect crystal's. Glassy ones have 0.15 to 0.4 of it, and some lie between.", "The hybrid's gaps of these glasses can miss those of real films by about 2 eV either way. Silica's is 9.9 eV against a measured 8.9 (Afanas'ev and Stesmans, 2000)."], "against_photoemission": "This very pair wasn't compared. In the check's TiO₂ on Si, the barrier for holes is 1.13 eV above one group's measured value. Nitrogen moves the valence edge, and this design may miss by another amount.", "this_stack": {"electron_barrier_ev": null, "hole_barrier_ev": null, "r2scan_gap_at_one_k_point_ev": 0.09}, "mean_of_all_stacks": {"electron_barrier_ev": null, "hole_barrier_ev": null, "percent_with_a_gap": 10.0}, "partly_crystallised": false, "strongest_bragg_peak_of_the_cations": 0.214, "mean_atom_of_the_channel_faces": {"bonds_to_insulator_anions": 2.0, "bonds_to_insulator_cations": 0.0, "bonds_along_the_face": 0.0, "share_with_under_four_bonds": 0.0}, "largest_force_left_ev_angstrom": 0.234, "quench_ps": 13.8, "structure_from_learned_potential": {"lattice_angstrom": [[10.88, 0.0, 0.0], [0.0, 10.88, 0.0], [0.0, 0.0, 31.185]], "sites_fractional": [["Si", 0.9662, 0.9824, 0.4443], ["Si", 0.2611, 0.2706, 0.4339], ["Si", 0.9839, 0.4469, 0.4406], ["Si", 0.2825, 0.7527, 0.4361], ["Si", 0.48, 0.9504, 0.444], ["Si", 0.7637, 0.2581, 0.4387], ["Si", 0.4614, 0.4799, 0.4332], ["Si", 0.7636, 0.7653, 0.4453], ["Si", 0.1217, 0.3687, 0.3876], ["Si", 0.3769, 0.1121, 0.399], ["Si", 0.1291, 0.8793, 0.4009], ["Si", 0.3744, 0.6228, 0.3858], ["Si", 0.6222, 0.3725, 0.3957], ["Si", 0.8657, 0.1148, 0.3936], ["Si", 0.6282, 0.8676, 0.3954], ["Si", 0.8743, 0.614, 0.4026], ["Si", 0.9925, 0.2406, 0.3487], ["Si", 0.2463, 0.0007, 0.3519], ["Si", 0.002, 0.7462, 0.3554], ["Si", 0.245, 0.4979, 0.3462], ["Si", 0.4994, 0.2422, 0.352], ["Si", 0.7441, 0.9948, 0.3491], ["Si", 0.5048, 0.7509, 0.3481], ["Si", 0.7482, 0.5011, 0.3523], ["Si", 0.125, 0.125, 0.3053], ["Si", 0.375, 0.375, 0.3053], ["Si", 0.125, 0.625, 0.3053], ["Si", 0.375, 0.875, 0.3053], ["Si", 0.625, 0.125, 0.3053], ["Si", 0.875, 0.375, 0.3053], ["Si", 0.625, 0.625, 0.3053], ["Si", 0.875, 0.875, 0.3053], ["Si", 0.0, 0.0, 0.2617], ["Si", 0.25, 0.25, 0.2617], ["Si", 0.0, 0.5, 0.2617], ["Si", 0.25, 0.75, 0.2617], ["Si", 0.5, 0.0, 0.2617], ["Si", 0.75, 0.25, 0.2617], ["Si", 0.5, 0.5, 0.2617], ["Si", 0.75, 0.75, 0.2617], ["Si", 0.125, 0.375, 0.218], ["Si", 0.375, 0.125, 0.218], ["Si", 0.125, 0.875, 0.218], ["Si", 0.375, 0.625, 0.218], ["Si", 0.625, 0.375, 0.218], ["Si", 0.875, 0.125, 0.218], ["Si", 0.625, 0.875, 0.218], ["Si", 0.875, 0.625, 0.218], ["Si", 0.0, 0.25, 0.1744], ["Si", 0.25, 0.0, 0.1744], ["Si", 0.0, 0.75, 0.1744], ["Si", 0.25, 0.5, 0.1744], ["Si", 0.5, 0.25, 0.1744], ["Si", 0.75, 0.0, 0.1744], ["Si", 0.5, 0.75, 0.1744], ["Si", 0.75, 0.5, 0.1744], ["Si", 0.125, 0.125, 0.1308], ["Si", 0.375, 0.375, 0.1308], ["Si", 0.125, 0.625, 0.1308], ["Si", 0.375, 0.875, 0.1308], ["Si", 0.625, 0.125, 0.1308], ["Si", 0.875, 0.375, 0.1308], ["Si", 0.625, 0.625, 0.1308], ["Si", 0.875, 0.875, 0.1308], ["Si", 0.0018, 0.003, 0.0878], ["Si", 0.252, 0.246, 0.0858], ["Si", 0.0043, 0.4992, 0.0865], ["Si", 0.2487, 0.7474, 0.0863], ["Si", 0.502, 0.0016, 0.0868], ["Si", 0.7501, 0.2491, 0.0866], ["Si", 0.4996, 0.5006, 0.0863], ["Si", 0.7509, 0.7475, 0.0863], ["Si", 0.1248, 0.3694, 0.0422], ["Si", 0.382, 0.1247, 0.0408], ["Si", 0.1268, 0.8807, 0.0444], ["Si", 0.3667, 0.6154, 0.0412], ["Si", 0.6299, 0.379, 0.043], ["Si", 0.8816, 0.1287, 0.0434], ["Si", 0.6268, 0.8769, 0.0434], ["Si", 0.8828, 0.6262, 0.0426], ["Si", 0.9811, 0.2706, 0.9959], ["Si", 0.269, 0.9823, 0.9992], ["Si", 0.9846, 0.7778, 0.0005], ["Si", 0.2616, 0.4664, 0.9949], ["Si", 0.4873, 0.2759, 0.9991], ["Si", 0.777, 0.985, 0.0022], ["Si", 0.4762, 0.7669, 0.0048], ["Si", 0.7769, 0.4828, 0.9998], ["Ti", 0.1683, 0.6604, 0.9231], ["N", 0.8594, 0.3138, 0.8104], ["O", 0.3771, 0.371, 0.9858], ["N", 0.3467, 0.6105, 0.6519], ["Ti", 0.7786, 0.0586, 0.6979], ["Ti", 0.8751, 0.5863, 0.6055], ["N", 0.399, 0.9341, 0.8615], ["N", 0.061, 0.978, 0.8831], ["Al", 0.6802, 0.5657, 0.691], ["N", 0.1862, 0.4936, 0.9475], ["Al", 0.1119, 0.4461, 0.5609], ["O", 0.8591, 0.8208, 0.8754], ["Ti", 0.6155, 0.6117, 0.9159], ["O", 0.7256, 0.2478, 0.6701], ["O", 0.2495, 0.5074, 0.5374], ["O", 0.8743, 0.8768, 0.9894], ["O", 0.1211, 0.3233, 0.7871], ["O", 0.3723, 0.2918, 0.5472], ["O", 0.1286, 0.9054, 0.6432], ["N", 0.8982, 0.323, 0.4594], ["Al", 0.7225, 0.788, 0.5492], ["Ti", 0.7163, 0.2106, 0.8313], ["Al", 0.2133, 0.9008, 0.6928], ["Ti", 0.8355, 0.4507, 0.8505], ["O", 0.5668, 0.8386, 0.5543], ["O", 0.0793, 0.8277, 0.7272], ["O", 0.8759, 0.376, 0.9853], ["N", 0.4099, 0.8138, 0.4634], ["O", 0.6807, 0.2151, 0.4799], ["O", 0.9476, 0.7155, 0.6365], ["O", 0.5534, 0.2396, 0.9519], ["O", 0.4924, 0.9645, 0.7864], ["O", 0.0916, 0.5726, 0.696], ["N", 0.4043, 0.2525, 0.8664], ["O", 0.182, 0.5954, 0.7751], ["Ti", 0.0947, 0.1874, 0.6061], ["O", 0.363, 0.8626, 0.9918], ["O", 0.5761, 0.711, 0.7017], ["Ti", 0.2776, 0.2968, 0.8291], ["N", 0.6061, 0.1269, 0.8741], ["Ti", 0.9533, 0.8939, 0.6178], ["N", 0.8419, 0.4971, 0.6594], ["N", 0.296, 0.7693, 0.9139], ["N", 0.8237, 0.6832, 0.7217], ["O", 0.6105, 0.446, 0.725], ["O", 0.9674, 0.5173, 0.5669], ["Al", 0.9226, 0.8181, 0.743], ["O", 0.8819, 0.586, 0.8148], ["N", 0.3762, 0.4175, 0.7952], ["O", 0.3641, 0.8806, 0.6561], ["O", 0.3096, 0.7886, 0.7241], ["Ti", 0.801, 0.7191, 0.8321], ["N", 0.8539, 0.881, 0.5681], ["O", 0.7325, 0.5993, 0.8724], ["N", 0.2475, 0.172, 0.6318], ["O", 0.2076, 0.6601, 0.467], ["N", 0.5755, 0.2042, 0.7891], ["Ti", 0.2491, 0.8296, 0.8577], ["O", 0.9215, 0.8322, 0.7989], ["O", 0.8735, 0.8666, 0.4553], ["O", 0.2358, 0.0559, 0.7194], ["N", 0.4465, 0.2433, 0.7163], ["Al", 0.5023, 0.9832, 0.5414], ["O", 0.9645, 0.4346, 0.8887], ["N", 0.3384, 0.3961, 0.4571], ["O", 0.026, 0.0402, 0.5864], ["Ti", 0.464, 0.1007, 0.8406], ["N", 0.9751, 0.0648, 0.4921], ["Ti", 0.4598, 0.4388, 0.5275], ["Al", 0.6125, 0.0923, 0.9314], ["Al", 0.2921, 0.5546, 0.8161], ["O", 0.8583, 0.9797, 0.6546], ["O", 0.5291, 0.0126, 0.4874], ["Al", 0.1996, 0.7566, 0.764], ["O", 0.193, 0.8917, 0.7981], ["O", 0.5115, 0.4891, 0.9067], ["O", 0.1642, 0.2168, 0.47], ["Al", 0.6073, 0.5238, 0.5889], ["Ti", 0.6753, 0.2292, 0.5384], ["N", 0.6898, 0.7371, 0.4928], ["Ti", 0.3915, 0.1785, 0.5868], ["Ti", 0.9562, 0.9793, 0.8322], ["N", 0.6162, 0.3898, 0.5523], ["O", 0.8271, 0.1725, 0.5532], ["O", 0.179, 0.4819, 0.6115], ["O", 0.0719, 0.4547, 0.485], ["Ti", 0.9668, 0.2482, 0.7738], ["O", 0.5658, 0.1212, 0.5643], ["O", 0.1037, 0.7203, 0.8706], ["Ti", 0.1189, 0.3905, 0.9014], ["Ti", 0.2755, 0.9084, 0.6056], ["Al", 0.4139, 0.7362, 0.6825], ["O", 0.9654, 0.3819, 0.7296], ["O", 0.8793, 0.1687, 0.7247], ["Ti", 0.5173, 0.7087, 0.5031], ["Al", 0.1193, 0.1085, 0.917], ["Ti", 0.5722, 0.3241, 0.6707], ["O", 0.2618, 0.7614, 0.5795], ["O", 0.3048, 0.1411, 0.8004], ["Al", 0.1942, 0.0437, 0.7763], ["N", 0.2255, 0.3706, 0.7018], ["O", 0.2174, 0.0405, 0.9554], ["Al", 0.2246, 0.5097, 0.4817], ["Al", 0.9408, 0.6202, 0.6862], ["O", 0.5297, 0.7251, 0.9572], ["O", 0.5023, 0.9857, 0.9435], ["O", 0.4851, 0.2601, 0.6306], ["Ti", 0.3133, 0.6063, 0.5916], ["N", 0.69, 0.3536, 0.8656], ["O", 0.0833, 0.284, 0.5551], ["N", 0.5037, 0.551, 0.4799], ["O", 0.7899, 0.9171, 0.7334], ["Ti", 0.8809, 0.3259, 0.6801], ["O", 0.0419, 0.226, 0.9503], ["O", 0.1626, 0.2345, 0.8808], ["O", 0.713, 0.5485, 0.9588], ["O", 0.0403, 0.0858, 0.7904], ["N", 0.3534, 0.0137, 0.5681], ["O", 0.563, 0.7662, 0.8784], ["Ti", 0.5018, 0.3536, 0.7611], ["Al", 0.2174, 0.5076, 0.665], ["N", 0.4692, 0.5876, 0.5628], ["Ti", 0.51, 0.0938, 0.7474], ["O", 0.7254, 0.6428, 0.5836], ["Al", 0.6895, 0.7799, 0.7378], ["Ti", 0.0182, 0.2325, 0.4963], ["O", 0.6111, 0.0427, 0.7058], ["Al", 0.905, 0.0306, 0.545], ["O", 0.656, 0.7631, 0.7941], ["Ti", 0.1293, 0.4427, 0.742], ["Ti", 0.4507, 0.8513, 0.9168], ["Ti", 0.5418, 0.3216, 0.8941], ["Al", 0.0005, 0.8266, 0.9018], ["O", 0.9908, 0.2617, 0.6449], ["O", 0.2158, 0.4636, 0.8575], ["O", 0.7431, 0.0561, 0.9587], ["N", 0.0433, 0.7452, 0.9517], ["O", 0.8269, 0.0736, 0.836], ["N", 0.3529, 0.7149, 0.8222], ["Al", 0.2863, 0.2127, 0.6895], ["O", 0.6014, 0.489, 0.6454], ["Ti", 0.494, 0.8158, 0.8243]]}, "structure_after_r2scan": {"lattice_angstrom": [[10.88, 0.0, 0.0], [0.0, 10.88, 0.0], [0.0, 0.0, 31.185]], "sites_fractional": [["Si", 0.9695, 0.9871, 0.4425], ["Si", 0.2641, 0.2741, 0.4322], ["Si", 0.9915, 0.4513, 0.4396], ["Si", 0.2859, 0.7573, 0.4349], ["Si", 0.4839, 0.9601, 0.4426], ["Si", 0.7684, 0.2645, 0.4392], ["Si", 0.4663, 0.4852, 0.4346], ["Si", 0.7677, 0.7705, 0.4426], ["Si", 0.125, 0.3711, 0.3864], ["Si", 0.379, 0.1157, 0.398], ["Si", 0.1319, 0.883, 0.4004], ["Si", 0.3794, 0.6256, 0.3859], ["Si", 0.6259, 0.3778, 0.3964], ["Si", 0.8668, 0.1193, 0.3934], ["Si", 0.6304, 0.8733, 0.3945], ["Si", 0.8787, 0.6168, 0.402], ["Si", 0.9939, 0.2432, 0.3481], ["Si", 0.2489, 0.0024, 0.3512], ["Si", 0.0039, 0.749, 0.3548], ["Si", 0.2489, 0.501, 0.346], ["Si", 0.5025, 0.246, 0.352], ["Si", 0.7471, 0.9978, 0.3484], ["Si", 0.5072, 0.754, 0.3476], ["Si", 0.7512, 0.5034, 0.3519], ["Si", 0.125, 0.125, 0.3053], ["Si", 0.375, 0.375, 0.3053], ["Si", 0.125, 0.625, 0.3053], ["Si", 0.375, 0.875, 0.3053], ["Si", 0.625, 0.125, 0.3053], ["Si", 0.875, 0.375, 0.3053], ["Si", 0.625, 0.625, 0.3053], ["Si", 0.875, 0.875, 0.3053], ["Si", 0.0, 0.0, 0.2617], ["Si", 0.25, 0.25, 0.2617], ["Si", 0.0, 0.5, 0.2617], ["Si", 0.25, 0.75, 0.2617], ["Si", 0.5, 0.0, 0.2617], ["Si", 0.75, 0.25, 0.2617], ["Si", 0.5, 0.5, 0.2617], ["Si", 0.75, 0.75, 0.2617], ["Si", 0.125, 0.375, 0.218], ["Si", 0.375, 0.125, 0.218], ["Si", 0.125, 0.875, 0.218], ["Si", 0.375, 0.625, 0.218], ["Si", 0.625, 0.375, 0.218], ["Si", 0.875, 0.125, 0.218], ["Si", 0.625, 0.875, 0.218], ["Si", 0.875, 0.625, 0.218], ["Si", 0.0, 0.25, 0.1744], ["Si", 0.25, 0.0, 0.1744], ["Si", 0.0, 0.75, 0.1744], ["Si", 0.25, 0.5, 0.1744], ["Si", 0.5, 0.25, 0.1744], ["Si", 0.75, 0.0, 0.1744], ["Si", 0.5, 0.75, 0.1744], ["Si", 0.75, 0.5, 0.1744], ["Si", 0.125, 0.125, 0.1308], ["Si", 0.375, 0.375, 0.1308], ["Si", 0.125, 0.625, 0.1308], ["Si", 0.375, 0.875, 0.1308], ["Si", 0.625, 0.125, 0.1308], ["Si", 0.875, 0.375, 0.1308], ["Si", 0.625, 0.625, 0.1308], ["Si", 0.875, 0.875, 0.1308], ["Si", 0.0006, 0.0037, 0.0874], ["Si", 0.2501, 0.247, 0.0857], ["Si", 0.0018, 0.5008, 0.0863], ["Si", 0.247, 0.7486, 0.0861], ["Si", 0.501, 0.0025, 0.0866], ["Si", 0.7489, 0.2499, 0.0864], ["Si", 0.4972, 0.5021, 0.0861], ["Si", 0.7487, 0.7491, 0.0863], ["Si", 0.1212, 0.3696, 0.042], ["Si", 0.3785, 0.1246, 0.0404], ["Si", 0.1235, 0.8797, 0.0434], ["Si", 0.3628, 0.6161, 0.0403], ["Si", 0.6254, 0.3787, 0.0428], ["Si", 0.8786, 0.1284, 0.0425], ["Si", 0.6247, 0.878, 0.0425], ["Si", 0.8775, 0.6264, 0.042], ["Si", 0.9762, 0.2734, 0.9958], ["Si", 0.2651, 0.9833, 0.9986], ["Si", 0.9789, 0.7771, 0.0001], ["Si", 0.2567, 0.466, 0.9944], ["Si", 0.481, 0.2779, 0.999], ["Si", 0.7742, 0.9854, 0.0007], ["Si", 0.4714, 0.7693, 0.0048], ["Si", 0.7708, 0.4822, 0.9998], ["Ti", 0.1568, 0.6572, 0.9204], ["N", 0.8471, 0.3188, 0.8104], ["O", 0.371, 0.3706, 0.9829], ["N", 0.3353, 0.6192, 0.654], ["Ti", 0.7741, 0.0673, 0.6972], ["Ti", 0.8908, 0.604, 0.5986], ["N", 0.3834, 0.9417, 0.8619], ["N", 0.0642, 0.9734, 0.8823], ["Al", 0.6502, 0.587, 0.6986], ["N", 0.1757, 0.492, 0.9472], ["Al", 0.1179, 0.4567, 0.5583], ["O", 0.8522, 0.8329, 0.874], ["Ti", 0.606, 0.6144, 0.9169], ["O", 0.7295, 0.2658, 0.6735], ["O", 0.2595, 0.5139, 0.5372], ["O", 0.8727, 0.8787, 0.986], ["O", 0.1081, 0.3287, 0.7855], ["O", 0.3785, 0.3005, 0.5493], ["O", 0.1288, 0.9177, 0.6424], ["N", 0.9048, 0.3287, 0.4583], ["Al", 0.7244, 0.7954, 0.5471], ["Ti", 0.7041, 0.2166, 0.8318], ["Al", 0.1757, 0.9116, 0.6966], ["Ti", 0.8255, 0.4571, 0.8491], ["O", 0.5682, 0.8463, 0.5515], ["O", 0.0498, 0.8434, 0.7237], ["O", 0.8703, 0.377, 0.9836], ["N", 0.4152, 0.8213, 0.4605], ["O", 0.6852, 0.2278, 0.4812], ["O", 0.9454, 0.7321, 0.6355], ["O", 0.5488, 0.242, 0.9515], ["O", 0.4799, 0.97, 0.7863], ["O", 0.0759, 0.5799, 0.6963], ["N", 0.3969, 0.2589, 0.8657], ["O", 0.1708, 0.5999, 0.7751], ["Ti", 0.0997, 0.1937, 0.6044], ["O", 0.359, 0.8635, 0.9879], ["O", 0.5504, 0.7237, 0.7069], ["Ti", 0.2645, 0.3017, 0.8304], ["N", 0.5968, 0.1313, 0.8734], ["Ti", 0.9527, 0.9067, 0.6167], ["N", 0.8736, 0.4971, 0.6464], ["N", 0.2803, 0.7745, 0.9123], ["N", 0.7968, 0.6816, 0.7171], ["O", 0.5899, 0.458, 0.7288], ["O", 0.9834, 0.5465, 0.5579], ["Al", 0.9027, 0.8223, 0.7411], ["O", 0.8622, 0.5913, 0.8125], ["N", 0.3586, 0.4224, 0.7961], ["O", 0.3772, 0.8901, 0.654], ["O", 0.2857, 0.8043, 0.7224], ["Ti", 0.7855, 0.7259, 0.8322], ["N", 0.8561, 0.8898, 0.5662], ["O", 0.7241, 0.6092, 0.873], ["N", 0.2518, 0.1831, 0.6315], ["O", 0.2149, 0.6666, 0.4674], ["N", 0.564, 0.2095, 0.7899], ["Ti", 0.2229, 0.8538, 0.8616], ["O", 0.8995, 0.8384, 0.797], ["O", 0.8769, 0.8714, 0.4535], ["O", 0.2143, 0.0668, 0.7201], ["N", 0.4342, 0.2528, 0.7176], ["Al", 0.5062, 0.9947, 0.541], ["O", 0.9537, 0.4422, 0.8877], ["N", 0.3408, 0.3999, 0.4541], ["O", 0.0313, 0.0464, 0.5837], ["Ti", 0.4533, 0.106, 0.8407], ["N", 0.9772, 0.0722, 0.4897], ["Ti", 0.466, 0.4502, 0.5325], ["Al", 0.6067, 0.0954, 0.9311], ["Al", 0.275, 0.5581, 0.8178], ["O", 0.8561, 0.9944, 0.6528], ["O", 0.5272, 0.0237, 0.4867], ["Al", 0.2188, 0.7587, 0.7714], ["O", 0.1786, 0.9, 0.7978], ["O", 0.4994, 0.494, 0.9063], ["O", 0.1706, 0.2181, 0.4691], ["Al", 0.6188, 0.5338, 0.5924], ["Ti", 0.6828, 0.24, 0.5396], ["N", 0.6909, 0.7452, 0.49], ["Ti", 0.3993, 0.1885, 0.589], ["Ti", 0.9431, 0.9795, 0.8322], ["N", 0.6256, 0.4, 0.5555], ["O", 0.8353, 0.1823, 0.5524], ["O", 0.1739, 0.4938, 0.6106], ["O", 0.0825, 0.4577, 0.4832], ["Ti", 0.9552, 0.2507, 0.7738], ["O", 0.5736, 0.1295, 0.5648], ["O", 0.0903, 0.7244, 0.8692], ["Ti", 0.1029, 0.3872, 0.904], ["Ti", 0.2821, 0.9185, 0.6074], ["Al", 0.3954, 0.7509, 0.6832], ["O", 0.9511, 0.3808, 0.7276], ["O", 0.8745, 0.1536, 0.7298], ["Ti", 0.5204, 0.7226, 0.5007], ["Al", 0.1146, 0.1109, 0.9168], ["Ti", 0.5736, 0.3374, 0.6743], ["O", 0.2692, 0.7725, 0.5796], ["O", 0.2938, 0.1473, 0.8013], ["Al", 0.1811, 0.0525, 0.7774], ["N", 0.2105, 0.38, 0.7013], ["O", 0.212, 0.0429, 0.9547], ["Al", 0.2355, 0.5155, 0.4809], ["Al", 0.9272, 0.6286, 0.6821], ["O", 0.5241, 0.7285, 0.9565], ["O", 0.4943, 0.9905, 0.9413], ["O", 0.4944, 0.2764, 0.6324], ["Ti", 0.3133, 0.6162, 0.5934], ["N", 0.6757, 0.3627, 0.8634], ["O", 0.0859, 0.2951, 0.5545], ["N", 0.499, 0.5579, 0.4827], ["O", 0.7709, 0.9185, 0.7306], ["Ti", 0.8864, 0.3433, 0.6736], ["O", 0.0365, 0.2334, 0.9484], ["O", 0.1535, 0.235, 0.8798], ["O", 0.7042, 0.5457, 0.9581], ["O", 0.0303, 0.093, 0.7938], ["N", 0.3597, 0.0249, 0.5696], ["O", 0.5419, 0.7656, 0.8776], ["Ti", 0.4857, 0.3594, 0.7635], ["Al", 0.204, 0.5181, 0.6651], ["N", 0.4729, 0.59, 0.5695], ["Ti", 0.4996, 0.1019, 0.7473], ["O", 0.7321, 0.6519, 0.5807], ["Al", 0.6697, 0.7921, 0.7392], ["Ti", 0.0251, 0.2384, 0.4952], ["O", 0.6041, 0.0633, 0.7059], ["Al", 0.9093, 0.039, 0.5429], ["O", 0.643, 0.7699, 0.7954], ["Ti", 0.1144, 0.451, 0.7415], ["Ti", 0.4374, 0.8541, 0.9177], ["Ti", 0.5315, 0.3275, 0.895], ["Al", 0.9893, 0.8273, 0.9028], ["O", 0.994, 0.2508, 0.6446], ["O", 0.201, 0.466, 0.8588], ["O", 0.7385, 0.056, 0.957], ["N", 0.0348, 0.7395, 0.9506], ["O", 0.8209, 0.0794, 0.8378], ["N", 0.3343, 0.7229, 0.818], ["Al", 0.274, 0.2226, 0.6901], ["O", 0.615, 0.5051, 0.6499], ["Ti", 0.474, 0.823, 0.8253]]}, "definitions": "The barrier for holes is the channel's valence edge less the insulator's, and that for electrons is the insulator's conduction edge less the channel's. By our own rule, the glass's valence edge passes over one filled level for every 20 anions, which in oxides usually puts it 0.2 to 0.7 eV under the highest, and with nitrogen can put it further. Its conduction edge passes over up to as many empty levels that are spread over fewer than ten atoms.", "notes_on_the_results": {"why_null": "Most of this design's stacks have no gap, so charge can cross their interfaces and pin the line-up. The mean barriers are left null, as are those of each stack with no gap."}, "run_times": ["r²SCAN and HSE06 on the channel's crystal in our DFT code (8 atoms): 26 s on 16 vCPUs (Intel Xeon).", "melt, quench and vibrations of the glass with PET-MAD, 6 runs (115 atoms): 2,040 to 2,178 s each on 4 vCPUs (AMD EPYC).", "r²SCAN relaxation of the glass in our DFT code, 6 runs (115 atoms): 214 to 501 s each on 16 vCPUs (AMD EPYC, Intel Xeon).", "levels of the glass in our DFT code, once with HSE06 and twice with dielectric-dependent PBE0, 6 runs (115 atoms): 278 to 1,029 s each on 16 vCPUs (AMD EPYC, Intel Xeon).", "melt and quench of the insulator on the channel with PET-MAD, 10 runs (230 atoms): 605 to 1,536 s each on 16 vCPUs (AMD EPYC, Intel Xeon).", "r²SCAN relaxation of the stack in our DFT code, 10 runs (230 atoms): 121 to 441 s each on 16 vCPUs (AMD EPYC, Intel Xeon)."]}